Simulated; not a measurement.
{"formula": "NaLa6OsI12", "space_group": "R-3", "property": "phonon spectrum", "method": {"name": "harmonic phonons by finite displacements in r²SCAN+rVV10", "program": "The DFT code for the forces and phonopy 4.13 for the interpolation, with our own scripts for the force constants and sums", "known_error": "In our tests of r²SCAN on magnetic insulators, mostly with a U, the highest optical frequency at Γ, without any longitudinal shift, was typically 1% from the measured one and at worst 35% (17 crystals), and the entropy, which lacks the spins' part, up to 22% too low (4)."}, "notes": ["The force constants are from frozen waves at 2 distinct wavevectors, on a superlattice that is at least 11 Å across.", "The sums over the modes are given whether or not the crystal survives to each temperature, and leave out anharmonicity, thermal expansion and the spins' part.", "An instability between the calculated wavevectors could be missed, as could a weak one to a uniform strain.", "The Debye temperature is that of a Debye spectrum with the same mean frequency, and can lie far from the usual one, which rests on the sound waves.", "Wavevectors q are in the reciprocal axes of the conventional cell. After ≡ comes the shortest equivalent one.", "The values leave out spin–orbit coupling.", "The remaining notes are on the crystal's structure and ground state.", "With spin–orbit coupling a gap in r²SCAN+rVV10 is usually too narrow, so it needn't be nearer the real one than the gap without.", "r²SCAN+rVV10 can choose the wrong magnetic order, or give one to a crystal that really has none."], "caution": "Some of these results are doubtful; see the notes after them.", "values": {"has_imaginary_modes": false, "highest_frequency_cm-1": 164, "optical_frequencies_at_gamma_cm-1": [28, 33, 33, 34, 34, 38, 38, 38, 38, 40, 40, 46, 51, 51, 52, 53, 53, 59, 60, 60, 67, 78, 78, 78, 83, 84, 84, 86, 86, 90, 98, 98, 102, 102, 103, 103, 109, 109, 110, 112, 112, 119, 119, 119, 125, 125, 126, 134, 134, 134, 147, 147, 147, 149, 149, 156, 156], "frequencies_at_zone_boundary_cm-1": {"q = (0, 0, 3/2) ≡ (0, 1, 1/2)": [23, 24, 24, 30, 30, 34, 37, 39, 39, 42, 42, 42, 46, 46, 46, 51, 51, 51, 58, 58, 63, 63, 64, 66, 75, 76, 76, 76, 76, 80, 86, 86, 86, 94, 94, 99, 99, 99, 103, 103, 110, 110, 112, 112, 117, 117, 118, 129, 131, 131, 132, 132, 135, 147, 148, 148, 161, 161, 162, 164]}, "dispersion_cm-1": {"(ζ, 0, 0)": {"ζ = 0": [0, 0, 0, 28, 33, 33, 34, 34, 38, 38, 38, 38, 40, 40, 46, 51, 51, 52, 53, 53, 59, 60, 60, 67, 78, 78, 78, 83, 84, 84, 86, 86, 90, 98, 98, 102, 102, 103, 103, 109, 109, 110, 112, 112, 119, 119, 119, 125, 125, 126, 134, 134, 134, 147, 147, 147, 149, 149, 156, 156], "ζ = 3/4*": [12, 23, 25, 29, 30, 30, 32, 33, 34, 36, 38, 42, 43, 44, 51, 51, 52, 53, 54, 57, 59, 61, 62, 67, 74, 74, 76, 78, 81, 81, 86, 88, 89, 95, 96, 98, 99, 101, 104, 108, 108, 112, 112, 113, 118, 119, 121, 125, 125, 127, 135, 139, 141, 148, 149, 150, 152, 152, 158, 161], "ζ = 3/2*": [7, 23, 26, 28, 30, 31, 31, 34, 35, 38, 38, 40, 43, 44, 51, 51, 53, 53, 56, 58, 59, 61, 62, 67, 73, 75, 76, 76, 80, 84, 85, 86, 90, 94, 97, 97, 99, 103, 104, 105, 111, 112, 113, 113, 117, 118, 120, 125, 125, 129, 135, 139, 142, 147, 149, 150, 151, 152, 158, 162]}, "(ζ, ζ, 0)": {"ζ = 0": [0, 0, 0, 28, 33, 33, 34, 34, 38, 38, 38, 38, 40, 40, 46, 51, 51, 52, 53, 53, 59, 60, 60, 67, 78, 78, 78, 83, 84, 84, 86, 86, 90, 98, 98, 102, 102, 103, 103, 109, 109, 110, 112, 112, 119, 119, 119, 125, 125, 126, 134, 134, 134, 147, 147, 147, 149, 149, 156, 156], "ζ = 1/3*": [4, 21, 27, 28, 30, 30, 32, 33, 35, 37, 38, 40, 42, 43, 50, 51, 52, 53, 54, 55, 59, 61, 62, 67, 73, 75, 77, 79, 80, 84, 86, 88, 89, 93, 96, 99, 100, 102, 104, 106, 111, 111, 112, 113, 118, 118, 121, 125, 125, 128, 134, 137, 139, 147, 148, 150, 150, 152, 158, 161], "ζ = 1/2*": [7, 23, 26, 28, 30, 31, 31, 34, 35, 38, 38, 40, 43, 44, 51, 51, 53, 53, 56, 58, 59, 61, 62, 67, 73, 75, 76, 76, 80, 84, 85, 86, 90, 94, 97, 97, 99, 103, 104, 105, 111, 112, 113, 113, 117, 118, 120, 125, 125, 129, 135, 139, 142, 147, 149, 150, 151, 152, 158, 162]}, "(0, 0, ζ)": {"ζ = 0": [0, 0, 0, 28, 33, 33, 34, 34, 38, 38, 38, 38, 40, 40, 46, 51, 51, 52, 53, 53, 59, 60, 60, 67, 78, 78, 78, 83, 84, 84, 86, 86, 90, 98, 98, 102, 102, 103, 103, 109, 109, 110, 112, 112, 119, 119, 119, 125, 125, 126, 134, 134, 134, 147, 147, 147, 149, 149, 156, 156], "ζ = 3/4*": [11, 20, 20, 28, 29, 29, 32, 33, 33, 37, 37, 42, 44, 44, 49, 51, 51, 52, 53, 53, 61, 61, 62, 67, 74, 76, 76, 81, 82, 82, 87, 88, 88, 95, 97, 97, 100, 100, 107, 107, 109, 112, 113, 113, 120, 120, 122, 126, 126, 126, 135, 137, 137, 145, 145, 147, 155, 155, 158, 160], "ζ = 3/2": [23, 24, 24, 30, 30, 34, 37, 39, 39, 42, 42, 42, 46, 46, 46, 51, 51, 51, 58, 58, 63, 63, 64, 66, 75, 76, 76, 76, 76, 80, 86, 86, 86, 94, 94, 99, 99, 99, 103, 103, 110, 110, 112, 112, 117, 117, 118, 129, 131, 131, 132, 132, 135, 147, 148, 148, 161, 161, 162, 164]}}, "density_of_states": {"bin_width_cm-1": 10, "percent_of_modes": [1, 2, 6, 10, 7, 9, 5, 6, 9, 6, 7, 9, 6, 5, 5, 5, 2]}, "mean_frequency_cm-1": 85, "mean_frequency_by_element_cm-1": {"Na": 135, "La": 105, "Os": 106, "I": 69}, "debye_temperature_of_the_mean_frequency_K": 163, "widest_gap_cm-1": 0, "zero_point_energy_meV_per_atom": 15.8, "vibrational_free_energy_meV_per_atom": {"50 K": 13, "100 K": 3, "200 K": -32, "298 K": -80, "600 K": -270, "1000 K": -583}, "vibrational_entropy_J_per_K_mol_atoms": {"50 K": 12.4, "100 K": 25.5, "200 K": 41.5, "298 K": 51.2, "600 K": 68.5, "1000 K": 81.2}, "isochoric_heat_capacity_J_per_K_mol_atoms": {"50 K": 15.5, "100 K": 21.6, "200 K": 24.0, "298 K": 24.5, "600 K": 24.8, "1000 K": 24.9}, "isochoric_specific_heat_at_298_K_J_per_g_K": 0.191, "mean_on_site_force_constant_N_per_m": {"Na": 26, "La": 104, "Os": 140, "I": 44}, "rms_displacement_along_one_axis_at_298_K_Å": null, "rms_displacement_along_one_axis_at_0_K_Å": null, "rms_displacement_by_axis_at_298_K_Å": null}, "structure": {"cell": {"a": 16.133, "c": 11}, "sites": [["Na", "3a", 0, 0, 0], ["La", "18f", 0.0455, 0.1621, 0.3481], ["Os", "3b", 0, 0, 0.5], ["I", "18f", 0.0196, 0.5883, 0.1653], ["I", "18f", 0.0515, 0.1829, 0.8368]], "relaxed_in": "r²SCAN+rVV10", "starting_structure": "a measured one from the Crystallography Open Database"}, "ground_state": {"method": "r²SCAN+rVV10", "program": "dft", "energy_above_hull_meV_per_atom": 0, "magnetic_order": "antiferromagnetic"}, "notes_on_the_results": {"notes": ["No Born charges could be had, so the LO–TO splitting is left out near Γ, and the top of each band of modes may be too low. So may the highest frequency, and any gap between the bands may be too wide or not be real.", "No mode is imaginary at the wavevectors that were calculated. Between them the interpolation dips to 5i cm⁻¹ in a few modes, which is probably its own error.", "The zone's boundary is listed only where a wave doubles the cell. The softest mode there has 89% of its kinetic energy on I and 11% on La, and moves the atoms mostly perpendicular to c. I moves furthest.", "The spectrum has no gap wider than 6 cm⁻¹.", "The displacements are unsettled and may be far off, and the sums at 50 to 200 K are less sure than the rest, since they rest on the longest waves, which the interpolation makes too soft.", "The forces are those of its calculated antiferromagnetic order at 0 K.", "The dispersion's lines are in the reciprocal axes of the conventional cell, and run from Γ up to the wave that doubles the primitive cell. A point with * is interpolated, which is least sure for the lowest branches, and can make a real mode imaginary. Here the interpolation may well make the lowest modes too soft. Without the LO–TO splitting, its longitudinal modes may be too low at ζ = 0, and any interpolated point is less sure.", "The remaining notes are on the crystal's structure and ground state.", "The ground state's band edges weren't searched for again with spin–orbit coupling, so its gap with that may be too wide.", "Where a spin is spread over several atoms, as here, the gap in r²SCAN+rVV10 was typically about half of HSE06's in our tests."]}, "run_times": {"this_property": ["r²SCAN+rVV10 single point, 33 runs (40 atoms, 32 k-points, spin-polarised): 80 s to 8.5 min each on 16 vCPUs, summing to 2.0 h.", "PBEsol+U single point, 5 runs (40 atoms, spin-polarised): from 10 s (9 k-points) to 41 s (32 k-points) on 16 vCPUs, summing to 2.4 min.", "PBEsol+U search for the lowest filling of the orbitals (40 atoms, 4 k-points, spin-polarised, light settings): 2.3 min on 4 vCPUs (Intel Xeon).", "PBEsol+U relaxation, 2 runs (40 atoms, spin-polarised): 36 s (32 k-points, 2 steps) and 50 s (3×3×3 k-mesh, 6 steps) on 16 vCPUs (AMD EPYC).", "PBEsol+U single point with band energies, 4 runs (40 atoms, 32 k-points, spin-polarised): from 27 s (bands at 7 k-points) to 3.4 min (bands at 59 k-points) on 16 vCPUs, summing to 5.9 min.", "PBEsol+U DFPT permittivity and Born charges with their ground state (40 atoms, 32 k-points, spin-polarised): 1.9 h on 32 vCPUs (Intel Xeon).", "phonopy, phonon spectrum and thermal properties from given force constants (20 atoms): 2 s on 4 vCPUs (AMD EPYC).", "phonopy, phonon density of states from given force constants (20 atoms): 2 s on 4 vCPUs (AMD EPYC).", "phonopy, phonon dispersion from given force constants (20 atoms): 1 s on 4 vCPUs (AMD EPYC).", "Together these used 95 vCPU-hours."]}}